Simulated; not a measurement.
{"film": "amorphous In–Mg–Zn oxide (In:Mg:Zn = 3:1:2)", "defect": "one H in an oxygen vacancy", "series": "Single H atoms in oxygen vacancies in amorphous In–Mg–Zn oxide (In:Mg:Zn = 3:1:2), from site to site", "method": "Plane-wave PAW DFT in our DFT code, at the one k-point (¼, ¼, ¼) and at the film's own fixed lattice. r²SCAN found the structures, with the middle of a smooth cutoff at 330 eV in the searches and then at 540 eV. HSE06, DD-PBE0 and HISS are single points at those structures, at 510 eV. DD-PBE0 has 1/ε∞ = 0.265 of exact exchange, by the film's calculated ε∞, and HISS is a double range-separated hybrid. An even number of electrons was relaxed without spin, and then tested for a lower magnetic state in r²SCAN, but in the hybrids only at saddles with a narrow gap. \"HSE06, relaxed\" is no single point, but has each structure converged again in HSE06. At each charge DFT relaxed starting structures about the site, and for a full shell that stayed there a learned potential proposed more. The lowest form at the site was taken, which needn't be the lowest in the cell. Where hops were searched, it then settled, step by step, into any lower minimum that it reaches with its electrons kept, either over less than 0.2 eV or, if that minimum is no hop away, by a way no higher than its lowest hop. Values are for the settled form unless they say otherwise. Only forms with the H on metal were searched, and a hydroxyl beside trapped electrons may lie lower, as one did by 1.1 eV in r²SCAN in a cell of amorphous SnO₂. Further electrons count as the defect's if a metal within 4.2 Å of the H has a good share of them, so their trap may be a new bond beside it. Some starts at −1 moved metals, an O or the H by 1 to 3 Å to make room for one, and how fast such a form arises is unknown. The learned potential followed up only the first round of those starts, and only where that gave a new or lower form. A formation energy has the Fermi level at the conduction edge, counts O from ½O₂ and H from ½H₂ at rest, and has Kumagai and Oba's correction for a charge's images. A level (q/q′) is the Fermi level at which those charges tie. Levels are counted from the same method's conduction edge in the perfect cell, with its atoms at rest, so a negative one is in the gap and a positive one in the band. That edge is at Γ, from a 2×2×2 mesh. Electrons that spread over more than a quarter of the atoms are the band's, and give no value. Atoms' shares and charges, lengths and harmonic wavenumbers are r²SCAN's. A free energy adds the ideal gas and three modes for each atom that comes or goes, and no other change in the film's vibrations or edges. To see whether the glass itself had relaxed, each full shell's form was undone, with any missing O put back in the best of up to 25 holes. A form one hop away wasn't, and may include such a gain. It's the end of one of the lowest few hops, and others may end lower. A metal counts as bonded to O and to H within 2.65 and 2.45 Å for In, 2.65 and 2.45 Å for Mg and 2.5 and 2.25 Å for Zn. A bond to O is broken or made if it passes that by 0.15 Å on both sides. Coordinates are in Å from the O, the vacant site, the H or the middle of two H.", "film's_making": "The film is modelled by 6 cubic and periodic cells of 162 atoms, with no surface and no hydrogen of their own. They're fully oxidised (In at +3, Mg at +2, Zn at +2), so no cation dopes them, and they have no carriers. A learned potential cooled each from a melt, at 30 K/ps from 1,900 to 700 K, at no pressure. Its cations began mixed at random, and cells so small can't show whether they would separate. 1 more of this film's cells was dropped for beginning to crystallise. r²SCAN relaxed the cells to zero pressure, though a cube keeps a shear stress, mostly of 1 to 2 GPa, and aged them: it put a vacancy (neutral, and +2) or a proton at each O, or a hydride beside each metal atom, relaxed, undid that and relaxed again, and kept forms that were over 0.04 eV lower with no O–O or metal–metal bond. A wider search can still find lower ones. A sputtered or ALD film isn't made so, and its structure may differ.", "known_errors": "A random sample of defects was repeated, across some tens of amorphous oxides of In or Sn with various other cations. At the same structures, 34 r²SCAN levels differed in VASP by 0.03 eV, and 70 formation energies by 0.05 (root mean squares; 2 and 4% of the gap). From each method's conduction edge, 136 levels lay on average 0.53 eV higher in r²SCAN than in the RPA with G₀W₀'s edge, and 0.38 higher in HSE06 (20 and 14% of G₀W₀'s gap). DD-PBE0's and HISS's differed from the RPA's by 2 and 4% of it (root mean squares), though their gaps are 19 and 23% wider. None of those was a one-electron level, or that of a hydroxyl's own search. The following tests are of the same methods in amorphous In–Ga–Zn oxides, and not in this film. At 34 sites r²SCAN's search was repeated with twice the effort and another seed. Of their 60 forms, 49 kept their energy within 0.05 eV. Seven came out lower, by up to 0.4 eV (about 30% of r²SCAN's gap), and four higher, by up to 0.75. Forms in five compositions were relaxed again in cells eight times as large, in r²SCAN at the lower cutoff and with no new search. Some bare vacancies then gave their electrons to the band, and fell by 0.4 to 1.5 eV (30% of r²SCAN's gap or more), so the small cell can hold forms that a film wouldn't. They were all three neutral ones whose filled level lay within 0.3 eV of the conduction edge, three of 13 from there to 0.7, and seven of nine at +1 within 0.6, but none of 13 deeper forms. With electrons kept at the defect, 39 levels moved by 0.05 eV (root mean square; 4% of that gap), and 81 formation energies by 0.06, but 20 others, in which more than five atoms move over 0.5 Å, by 0.18 (15%). Those tests were made before starts that rearrange the film were added at −1. With about twice the starts, that form's energy then stayed within 0.05 eV at 11 of 16 sites, fell at two, by up to 0.7 eV (about half of r²SCAN's gap), and rose at three, by up to 0.5. In cells eight times as large, 20 forms with two electrons trapped beside one H were relaxed again too. Five of the nine whose filled level lay over r²SCAN's conduction edge or within 0.3 eV of it gave them to the band, but none of 11 deeper ones. With their electrons kept, their levels moved by 0.05 eV (root mean square; 3% of r²SCAN's gap).", "lab_check": "Nothing that this method gives for defects in this film has been checked against measurements. Against six measured amorphous oxides with Sn or Mg, HSE06's gaps were on average 31% too narrow, and HISS's and DD-PBE0's 12 and 15% off (root mean squares). What follows is of the same method in oxides of In, Ga and Zn alone. We found no measured thermodynamic level or formation energy of this defect in an amorphous film, so those and their trends with composition are unchecked. In crystalline ZnO, r²SCAN makes H on an O site a shallow donor, as is observed. Five of hydrogen's harmonic wavenumbers in crystalline ZnO and In₂O₃ were 5.3% from measured ones in r²SCAN (root mean square, with the stretches' anharmonicity taken out), which just misses our bar of 5%. This defect's two were 8% low and 5% high. HSE06's gap of amorphous InGaZnO₄ is 21% under measured ones, and DD-PBE0's and HISS's are 8 to 9% over.", "cell": {"atoms": "In36 Mg12 Zn24 O90", "side_Å": 12.67, "film's_density_g/cm³": 5.93}, "site": "cell 2, site 157 (In3Mg), an O that was chosen at random, apart from its cell's others", "that_O_in_the_perfect_film": {"its_metals_(and_how_many_O_each_has)": "Mg at 2.05 Å (5 O), In at 2.06 Å (5 O), In at 2.28 Å (5 O), In at 2.33 Å (6 O)", "Bader_charge_e": -1.35, "electron's_potential_energy_over_the_mean_at_O_eV": 0.38, "atoms_within_3.5_Å_xyz": "O 0.00 0.00 0.00; Mg 0.33 -2.00 0.34; In -1.09 0.98 1.45; In -0.80 -0.54 -2.07; In 1.89 1.29 0.40; O 0.62 -2.01 -1.63; O 0.94 1.10 2.35; O 0.66 2.80 -0.43; O -1.79 -2.24 0.59; O 2.83 0.15 -1.11; O -1.98 1.17 -2.03; O 1.97 -1.81 1.50; O -3.14 0.82 0.78; Zn -0.94 2.84 -1.61; Zn 2.11 -0.94 -2.55"}, "cell's_gap_eV": {"r²SCAN": 1.27, "HSE06": 2.3, "DD-PBE0": 3.13, "HISS": 3.19, "HSE06, relaxed": 2.34}, "calculated_static_permittivity_in_the_correction": 13.3, "charges": [{"charge": "+1", "starting_structures": "25", "hydrogen_is": "H on metal", "hydrogen": [{"nearest_O_Å": 2.667, "its_metals": "In at 1.78 Å (5 O), Mg at 1.93 Å (4 O)", "Bader_charge_e": -0.53}], "from_the_chosen_site_Å": 0.46, "film's_change": {"furthest_move": "O by 0.88 Å", "move_over_0.5_Å": "2 O and 1 In", "bonds_broken": "2 In–O, 1 Mg–O and 1 Zn–O", "bonds_made": "2 In–O"}, "atoms_within_3.5_Å_xyz": "H 0.00 0.00 0.00; In -0.82 1.22 1.01; Mg 0.42 -1.88 -0.02; O 0.66 -1.67 -1.97; O 1.20 1.30 2.00; O -1.65 -2.10 0.23; O 0.52 2.62 -0.50; O 2.12 -1.61 1.06; In 2.30 1.69 0.19; O -2.90 0.99 0.41; O -1.59 0.03 2.68; O -1.67 1.17 -2.44; In -0.75 -0.60 -3.07; O 2.91 0.43 -1.41; In 1.40 -0.62 2.93", "H's_wavenumbers_cm⁻¹": [1733, 746, 598], "formation_energy_eV": {"r²SCAN": 2.38, "HSE06": 2.23, "DD-PBE0": 2.59, "HISS": 2.68, "HSE06, relaxed": 2.25}, "of_which_the_images'_correction_in_r²SCAN_eV": 0.09, "to_add_for_a_free_energy_eV": {"for its O, against 0.2 bar of O₂": {"100 °C": -0.38}, "for its H, against 0.05 bar of H₂": {"100 °C": 0.3}, "note": "Those two gases can't be in equilibrium together. In H₂, water sets a far lower potential for O, which wasn't calculated."}}, {"charge": "0", "starting_structures": "5, of which 4 gave electrons to the conduction band", "hydrogen_is": "H on metal", "hydrogen": [{"nearest_O_Å": 2.54, "its_metals": "In at 1.86 Å (4 O), In at 2.17 Å (5 O)", "Bader_charge_e": -0.45}], "trapped_electrons": {"of_the_highest_filled_level": "In with 4 O has 20% (and gains 0.44 e), Zn with 3 O has 16% (and gains 0.23 e)", "closest_of_those_metals": "In–Zn at 3.07 Å, against 3.30 in the perfect film"}, "from_the_chosen_site_Å": 0.62, "film's_change": {"furthest_move": "O by 2.46 Å", "move_over_0.5_Å": "2 O", "bonds_broken": "2 In–O and 1 Zn–O", "bonds_made": "2 In–O and 1 Mg–O"}, "trapped_electrons'_Kohn–Sham_level_eV": {"r²SCAN": -0.4, "HSE06": -0.92, "DD-PBE0": -1.69, "HISS": -1.49}, "formation_energy_eV": {"r²SCAN": 5.87, "HSE06": 5.66, "DD-PBE0": 5.69, "HISS": 6.0}}, {"charge": "−1", "starting_structures": "90, of which 80 gave electrons to the conduction band and 1 went to another place or bonding", "hydrogen_is": "H on metal", "hydrogen": [{"nearest_O_Å": 2.654, "its_metals": "In at 1.78 Å (5 O), Mg at 1.94 Å (4 O)", "Bader_charge_e": -0.54}], "trapped_electrons": {"of_the_highest_filled_level": "In with 3 O has 25% (and gains 0.79 e), Zn with 4 O has 5% (and gains 0.09 e)", "closest_of_those_metals": "In–Zn at 2.87 Å, against 3.20 in the perfect film"}, "from_the_chosen_site_Å": 0.44, "film's_change": {"furthest_move": "O by 1.30 Å", "move_over_0.5_Å": "4 O and 1 Zn", "bonds_broken": "1 In–O, 1 Mg–O and 2 Zn–O", "bonds_made": "3 In–O and 1 Zn–O"}, "atoms_within_3.5_Å_xyz": "H 0.00 0.00 0.00; In -0.80 1.20 1.04; Mg 0.47 -1.89 -0.04; O -1.60 -2.10 0.27; O 1.21 1.28 1.99; O 0.48 2.62 -0.52; O 0.63 -1.74 -1.99; O 2.04 -1.61 1.15; In 2.30 1.67 0.18; In -0.77 -0.33 -2.85; O -2.87 0.95 0.44; O -1.59 0.00 2.69; O 2.80 0.36 -1.43; In 1.43 -0.64 2.96", "H's_wavenumbers_cm⁻¹": [1730, 744, 589], "trapped_electrons'_Kohn–Sham_level_eV": {"r²SCAN": 0.44, "HSE06": 0.16, "DD-PBE0": -0.51, "HISS": -0.06, "HSE06, relaxed": -0.08}, "formation_energy_eV": {"r²SCAN": 5.03, "HSE06": 4.74, "DD-PBE0": 4.45, "HISS": 4.84, "HSE06, relaxed": 4.67}, "of_which_the_images'_correction_in_r²SCAN_eV": 0.09, "to_add_for_a_free_energy_eV": {"for its O, against 0.2 bar of O₂": {"100 °C": -0.38}, "for its H, against 0.05 bar of H₂": {"100 °C": 0.3}, "note": "Those two gases can't be in equilibrium together. In H₂, water sets a far lower potential for O, which wasn't calculated."}}], "level_(+1/−1)_from_the_conduction_edge_eV": {"r²SCAN": 1.33, "HSE06": 1.25, "DD-PBE0": 0.93, "HISS": 1.08, "HSE06, relaxed": 1.21}, "stable_charge_at_the_conduction_edge,_before_any_hop": {"r²SCAN": "+1", "HSE06": "+1", "DD-PBE0": "+1", "HISS": "+1", "HSE06, relaxed": "+1"}, "those_methods_agree_on_it": true, "formation_energy_of_this_site's_vacancy_with_no_H,_before_any_settling_elsewhere,_by_charge_eV": {"+2": {"r²SCAN": 2.25, "HSE06": 2.22, "DD-PBE0": 2.95, "HISS": 3.11, "HSE06, relaxed": 2.29}}, "energy_of_filling_it_from_H₂,_for_each_H,_with_electrons_at_the_conduction_edge_eV": {"from charge +2 to +1": {"r²SCAN": 0.13, "HSE06": 0.01, "DD-PBE0": -0.36, "HISS": -0.42, "HSE06, relaxed": -0.03}}, "notes": ["At charge 0, in r²SCAN and relaxed HSE06, the highest filled level lies over the conduction edge or within 0.6 eV of it, so in a larger cell the band may take its electrons.", "At charge 0, the program warns of unconfirmed_state in HSE06 and DD-PBE0.", "At charge 0, relaxing in HSE06 led to another structure, with a move of 1.0 Å, so that has no value.", "At charge 0, the form given is a separate and much higher structure, and not the lowest charge's form with one electron fewer, so no level is taken from it.", "At charge −1, in r²SCAN, HSE06, HISS and relaxed HSE06, the highest filled level lies over the conduction edge or within 0.3 eV of it, so in a larger cell the band may take its electrons.", "At charge −1, the film doesn't go back once the defect is undone, but in r²SCAN stays 0.32 eV over where it began."], "note_on_the_runs": "A run of rough relaxations has up to four, with the time of all and the steps of the longest.", "run_times": ["rough r²SCAN relaxations of a search, in our DFT code, 47 runs (162 atoms): 52 to 2,217 s each on 4 vCPUs (AMD EPYC, AMD EPYC 9755, Intel Xeon).", "relaxations with a learned potential, and not DFT (162 atoms): 3 s on one shared H100.", "r²SCAN relaxation and single point, in our DFT code, 6 runs (162 atoms): 222 to 845 s each on 8 vCPUs (AMD EPYC, AMD EPYC 9755, Intel Xeon).", "single points in HSE06, DD-PBE0, HISS, with the search for lower states, in our DFT code, 2 runs (162 atoms): 627 to 1,223 s each on 16 vCPUs (AMD EPYC, Intel Xeon).", "HSE06 relaxation and single point, in our DFT code, 2 runs (162 atoms): 347 to 446 s each on 16 vCPUs (AMD EPYC).", "r²SCAN force constants by finite differences, in our DFT code, 3 runs (162 atoms): 248 to 280 s each on 8 vCPUs (Intel Xeon).", "single points in HSE06, DD-PBE0, HISS, with the search for lower states, in our DFT code, 2 runs (162 atoms): 53 to 171 s each on one H100.", "HSE06 relaxation and single point, in our DFT code, 2 runs (162 atoms): 22 to 73 s each on one H100.", "the molecule O₂ in each method, in our DFT code (2 atoms): 48 s on one H200.", "the molecule H₂ in each method, in our DFT code (2 atoms): 104 s on one H200.", "single points in r²SCAN, HSE06, DD-PBE0, HISS, with the search for lower states, in our DFT code (162 atoms): 2,436 s on 32 vCPUs (AMD EPYC).", "single points in HSE06, with the search for lower states, in our DFT code (162 atoms): 1,308 s on 32 vCPUs (Intel Xeon)."]}